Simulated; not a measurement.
{"formula": "Rb2MnGeS4", "space_group": "Fddd", "property": "magnetic ground state among collinear orders", "method": {"name": "r²SCAN+rVV10", "program": "dft", "known_error": "On insulators without a U in our tests, it told rightly whether a magnet has a net moment or is an antiferromagnet in 124 of 135, missed measured ordered moments by 0.4 μB on average, and gave an order to 9 of 22 that really have none. Its competing phases and elements may have used any of our builds. Put on one zero, their energies agreed within 0.13 meV per atom in nine of ten, but about one magnetic run in fifty ended in another state."}, "notes": ["The moments are spins alone, and a site's is that within a sphere whose radius is about 0.4 of its atom's shortest bond.", "Without a U, the gap in r²SCAN+rVV10 of a compound with moments on an open d shell can be several times too narrow."], "caution": "Some of these results are doubtful; see the notes after them.", "values": {"magnetic_order": "antiferromagnetic", "kind_of_order_is_decided_in_this_method": true, "net_moment_μB_per_formula_unit": 0.0, "site_moments_μB": {"Mn": [4.1, -4.1], "S": [0.04, -0.04]}, "list_of_orders": [{"order": "the ground state's order (spins opposed in all of the Mn–Mn pairs at 5.85 Å, 1/4 at 6.91 Å and half at 7.20 Å)", "energy_meV_per_magnetic_atom": -11.0}, {"order": "spins opposed in all of the Mn–Mn pairs at 5.85 Å, 3/4 at 6.91 Å and half at 7.20 Å", "energy_meV_per_magnetic_atom": -9.7}, {"order": "spins opposed in none of the Mn–Mn pairs at 5.85 Å, all at 6.91 Å and none at 7.20 Å", "energy_meV_per_magnetic_atom": -3.0}, {"order": "spins opposed in none of the Mn–Mn pairs at 5.85 Å, half at 6.91 Å and all at 7.20 Å", "energy_meV_per_magnetic_atom": -2.1}, {"order": "parallel spins", "energy_meV_per_magnetic_atom": 0}]}, "structure": {"origin_choice": 2, "cell": {"a": 5.852, "b": 13.163, "c": 23.61}, "sites": [["Rb", "16g", 0.125, 0.125, 0.3034], ["Mn", "8a", 0.125, 0.125, 0.125], ["Ge", "8b", 0.125, 0.125, 0.625], ["S", "32h", 0.1022, 0.2772, 0.8227]], "relaxed_in": "r²SCAN+rVV10", "starting_structure": "a calculated one from the Alexandria database"}, "ground_state": {"method": "r²SCAN+rVV10", "program": "dft", "energy_above_hull_meV_per_atom": 48}, "notes_on_the_results": {"notes": ["By their coarse meshes of k-points, the list's energies can be several meV off.", "Spins are opposed in all of the Mn–Mn pairs at 5.85 Å and in 1/4 at 6.91 Å. The spins form (111) layers 1.3 to 3.9 Å apart, two up and two down.", "This is the lowest state found from six collinear starts. The list's distances and energies, per Mn, are from rougher runs with fewer k-points, on the structure relaxed from parallel spins. With the full k-points, and relaxed only where that promised a gain, this state lies 11.0 meV per Mn below parallel spins. Relaxing this order promised next to no gain, so its structure is the one to which the parallel start relaxed. The list leaves out further states, from −1.5 up."]}}